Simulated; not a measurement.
{"formula": "Zr5P2Se4", "space_group": "R-3m", "property": "optical response and colour of a metal", "method": {"name": "r²SCAN+rVV10", "program": "dft", "known_error": "In our tests on 21 metals, its reflectance near 633 nm missed the measured one by 4 percentage points in the median, but by 19 to 28 in copper, TiN and AuAl₂, and in an earlier test by 38 in VN."}, "notes": ["The spectrum is that of independent particles, without local fields or spin–orbit coupling. The free electrons' damping isn't calculated, but taken as 0.1 eV. The transitions between bands are smeared by 0.1 eV, and their lifetimes, which would smooth peaks and dips, are left out.", "A reflectance is a flat surface's at normal incidence, and the colour is that of its mirror reflection in daylight. They and ε are means over polarisations. The film is free-standing and has that mean ε, and the sunlight is AM1.5G. The sphere is far smaller than the wavelength, and a value for a range is a mean over photon energy.", "Local fields would change ε most for light polarised perpendicular to its layers.", "The lowest plasmon is taken as the first energy at which ε₁ rises through zero with an ε₂ under 2, or under 5 if that zero is sharp. The strongest peak of energy loss can lie far higher. Over 8 eV ε₁ often grazes zero, so the plasmon can be many eV wide, and another zero could have counted. Its energy hasn't been tested against measurement."], "values": {"unscreened_plasma_energy_of_free_electrons_eV": 2.22, "least_unscreened_plasma_energy_over_polarisations_eV": 0.87, "polarisation_of_plasmon_and_onset": "across c", "lowest_plasmon_eV": 19.15, "interband_onset_eV": null, "reflectance_percent": {"450 nm": 39, "550 nm": 54, "633 nm": 53, "650 nm": 53}, "permittivity_at_633_nm": {"ε1": 2.9, "ε2": 19}, "interband_ε2": {"0.5 eV": 43, "0.75 eV": 29, "1 eV": 22, "1.25 eV": 26, "1.5 eV": 28, "2 eV": 20, "3 eV": 9.0, "5 eV": 8.5}, "colour_CIELAB": {"L*": 77, "a*": -2, "b*": 13, "C*": 13}, "sunlight_absorbed_by_an_opaque_piece_percent": 48, "daylight_through_a_10_nm_film_percent": 27, "width_of_hyperbolic_range_eV": 0.0, "absorption_of_a_small_sphere_in_water_um2_per_um3": {"400 to 700 nm": 19, "700 to 1350 nm": 4.7}, "mean_interband_ε2_from_800_to_2500_nm": 28}, "structure": {"cell": {"a": 3.691, "c": 58.204}, "sites": [["Zr", "3a", 0, 0, 0], ["Zr", "6c", 0, 0, 0.0624], ["Zr", "6c", 0, 0, 0.446], ["P", "6c", 0, 0, 0.2466], ["Se", "6c", 0, 0, 0.1408], ["Se", "6c", 0, 0, 0.3633]], "relaxed_in": "r²SCAN+rVV10", "starting_structure": "a guess, made by putting other elements into another crystal's structure, and relaxing or resizing it with learned potentials"}, "ground_state": {"method": "r²SCAN+rVV10", "program": "dft", "energy_above_hull_meV_per_atom": 56, "magnetic_order": "none"}, "notes_on_the_results": {"notes": ["The free electrons' plasma energy is 2.22 eV (2.6 across c and 0.9 along c). The plasmon is given for light polarised across c, where the crystal conducts best. That polarisation's ε₁ first rises through zero at 0.81 eV, but with an ε₂ of 24 that is too damped to count as a plasmon. The lowest zero that is sharp, or has little loss, is the plasmon at 19.15 eV.", "Up to 8 eV, the mean ε₂ of the transitions between bands has a local peak of 32 at 1.4 eV. For light polarised across c, the ε₂ of the transitions between bands is already over 1 at 0.3 eV, the lowest energy that is looked at, so no onset is given. A clear window, in which it stays under 1 just above the plasmon, is looked for only where the plasmon lies under 5 eV.", "At 633 nm, by axis, ε is −2.2 + 16i across c and 13 + 26i along c.", "The absorption of a small sphere of it in water has no strong, clear peak between 0.5 and 5 eV, but rises to 44 μm² per μm³ by 5 eV. The sphere's plasmon needs ε₁ near −3.5 and a small ε₂.", "From 1.46 eV to 2.13 eV, ε₁ is negative for one polarisation and positive for another, and that is the widest of several such stretches. But to count as hyperbolic it has to be larger in size than ε₂ in both, and no such range is 0.05 eV wide. Within that stretch it comes nearest at 1.68 eV, where ε is −5.9 + 21i across c and 13 + 17i along c."]}, "run_times": {"this_property": ["r²SCAN+rVV10 single point with independent-particle optics (11 atoms, 361 k-points, 160 bands, k·p interpolation between the k-points): 84 s on 4 vCPUs (AMD EPYC)."]}}